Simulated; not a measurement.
{"formula": "CaBiF5", "space_group": "P2_1/c", "property": "band gap under pressure", "method": {"name": "r²SCAN, from cells of slightly less and more volume with the shape and atoms relaxed, at 0 K", "program": "dft", "known_error": "In our tests of r²SCAN on nine mostly stiff crystals without moments, the gap's dE/d ln V was on average 1.0 eV from the measured one and its dE/dP 7 meV per GPa, though a soft crystal's error per GPa can be many times that."}, "notes": ["The slopes leave out spin–orbit coupling, which can change them.", "The remaining notes are on the crystal's structure and ground state.", "Without spin–orbit coupling, the gap in r²SCAN of a compound of Pb, Bi or Po can be far wider than the real one, as it is in PbTe and Bi₂Te₃.", "With spin–orbit coupling a gap in r²SCAN is usually too narrow, so it needn't be nearer the real one than the gap without."], "caution": "Some of these results are doubtful; see the notes after them.", "values": {"gap_slope_with_pressure_meV_per_GPa": null, "gap_slope_with_log_volume_eV": null, "least_direct_gap_slope_with_log_volume_eV": null, "hydrostatic_bulk_modulus_GPa": null}, "structure": {"cell": {"a": 4.615, "b": 11.413, "c": 7.622, "beta": 91.79}, "sites": [["Ca", "4e", 0.0492, 0.0154, 0.2505], ["Bi", "4e", 0.4474, 0.2459, 0.0343], ["F", "4e", 0.1479, 0.2273, 0.2451], ["F", "4e", 0.1613, 0.0929, 0.525], ["F", "4e", 0.155, 0.094, 0.9789], ["F", "4e", 0.3659, 0.6367, 0.7469], ["F", "4e", 0.3931, 0.6061, 0.2711]], "relaxed_in": "r²SCAN", "starting_structure": "a calculated one from the Alexandria database"}, "ground_state": {"method": "r²SCAN", "program": "dft", "energy_above_hull_meV_per_atom": 39, "band_gap_eV": 5.09, "band_gap_with_spin_orbit_eV": 4.52, "magnetic_order": "none"}, "notes_on_the_results": {"notes": ["Under pressure the cell's shape doesn't follow smoothly, so the numbers that follow may be far off, and don't count as results. With 2% less and more volume (steps of 0.02 in ln V), and the shape and atoms relaxed, the pressure changes by +0.59 and −0.46 GPa, which is a bulk modulus of 26.4 GPa. Each 1% of volume changes a by 0.98%, b by −0.15% and c by 0.18%, and the angles too. The r²SCAN gap changes by +6 meV when squeezed and by +8 meV when stretched. Those make no single slope. The squeezed side alone gives a dE/d ln V of −0.29 eV and the stretched side 0.38, and neither counts as a result. The least direct gap changes by +55 meV when squeezed and by −34 meV when stretched. Those make no single slope. The squeezed side alone gives a dE/d ln V of −2.75 eV and the stretched side −1.72, and neither counts as a result.", "Its elastic constants didn't settle whether the structure is mechanically stable, and these results are for it with its symmetry kept."]}, "run_times": {"this_property": ["r²SCAN relaxation in a fixed cell, 9 runs (28 atoms, 108 k-points): from 22 s (4 steps) to 41 s (5 steps) on 16 vCPUs (AMD EPYC), summing to 4.7 min.", "r²SCAN single point with band energies, 3 runs (28 atoms, 24 k-points, bands at 35 k-points): 11 to 14 s each on 16 vCPUs (AMD EPYC), summing to 38 s.", "Together these used 86 vCPU-minutes."]}}